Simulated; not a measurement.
{"material": "amorphous B₅₃Si₄₇ oxide", "family": "silicate glasses and oxynitrides", "design": {"base": "B", "second": "Si", "second_percent": 47, "third": null, "third_percent": 0, "fourth": null, "fourth_percent": 0, "nitrogen": 0}, "nominal_atomic_percent": {"B": 19.38, "O": 63.44, "Si": 17.18}, "method": "One cell of this glass, which learned potentials quenched from the melt and DFT then relaxed. One cell's values scatter about the glass's. Springs kept the hot anions from pairing. So fast a quench leaves more disorder than a real glass has, and the composition may really crystallise or unmix. VASP then calculated the cells in r²SCAN+rVV10 at one k-point, without spin. A cell counts as relaxed if no force is over 0.15 eV/Å. A learned potential proposes how the ions follow a strain or a field, and directions in which it slides are pinned. That can leave one cell's modulus a fifth too high. The moduli are Voigt's averages, an upper bound. Neighbours are counted within 1.32 times the cation's usual distance to its three nearest anions, and their means are over the cations. The mean bond length averages each kind of bond's median. The formation energy is from the elements' crystals and molecules, whose runs had their own cutoff and k-meshes, with no correction. The electrons' responses are plain r²SCAN's. The spectrum is of independent electrons on a finer mesh, with the empty bands raised by HSE06's shift. Tauc's line is fitted where α is 30,000 to 200,000 per cm, and no gap is given where it ends well below the cells' lowest transitions. The index is at 633 nm, from ε∞ in a finite field, with that spectrum's dispersion.", "check_against_measurements": {"summary": "Against measurements on dense films and bulk glasses of oxides and oxynitrides, this method's mean error, and its root-mean-square error in a change, were: density 1% low and 5% (45 cases); Young's modulus 18% low and 21% (29 cases); index 1% high and 3% (34 cases); dielectric constant κ 3% low and 37% (76 cases); Tauc gap 13% low and 23% (31 cases, and 1 with no value). Over amorphous materials of all sorts, they were 1% high and 2% for 50 bond lengths, and 1% high and 13% for 53 coordination numbers. No formation energy or thermal conductivity was compared.", "properties": {"density": {"bar": "met", "least_change_taken_as_resolved": "12%"}, "Young's modulus": {"bar": "missed, with an error in a change of 21% (23% among films), against a bar of 11% and 64% for predicting no change", "least_change_taken_as_resolved": "26%"}, "refractive index": {"bar": "missed, with an error in a change of 4.1% among films, against a bar of 3.5% and 19% for predicting no change", "least_change_taken_as_resolved": "7%"}, "dielectric constant κ": {"bar": "missed, with an error in a change of 37% (45% among films), against a bar of 15% and 90% for predicting no change", "least_change_taken_as_resolved": "57%"}, "Tauc gap": {"bar": "missed, with an error in a change of 23%, against a bar of 9% and 39% for predicting no change", "least_change_taken_as_resolved": "26%"}, "mean bond length": {"bar": "missed, with an error in a change of 2.7% among films, against a bar of 2% and 22% for predicting no change", "least_change_taken_as_resolved": "4%"}, "mean coordination number": {"bar": "missed, with an error in a change of 13% (15% among films), against a bar of 10% and 69% for predicting no change", "least_change_taken_as_resolved": "17%"}}}, "atoms_in_the_cell": {"B": 20, "O": 66, "Si": 18}, "density_g_per_cm3": 2.053, "youngs_modulus_gpa": 36.271, "mean_coordination": 3.5, "mean_bond_length_angstrom": 1.5, "formation_energy_ev_per_atom": -2.768, "static_dielectric_constant": 3.674, "refractive_index": 1.467, "tauc_gap_ev": 7.935, "bulk_modulus_gpa": 28.12, "shear_modulus_gpa": 14.113, "electronic_dielectric_constant": 2.13, "hse06_gap_between_levels_at_gamma_ev": 6.969, "failures": [], "structure_from_the_learned_potential": {"cubic_cell_side_angstrom": 11.247, "positions_angstrom": {"B": [[0.892, 5.272, 6.813], [3.997, 2.819, 4.389], [10.299, 10.573, 3.227], [7.414, 10.656, 10.28], [6.129, 6.119, 4.23], [4.093, 4.548, 0.944], [4.357, 2.162, 0.215], [3.611, 9.913, 2.613], [5.049, 8.375, 3.897], [8.164, 4.113, 0.708], [9.917, 5.127, 5.556], [10.729, 2.455, 9.616], [7.132, 9.368, 4.951], [9.556, 9.619, 10.135], [2.632, 5.053, 8.665], [4.123, 8.066, 7.1], [2.595, 9.575, 5.905], [0.756, 4.965, 4.224], [3.067, 4.79, 5.414], [10.904, 9.626, 0.939]], "O": [[3.527, 4.116, 4.34], [5.188, 2.46, 8.482], [9.169, 0.005, 2.896], [1.169, 1.81, 6.173], [9.474, 4.464, 0.722], [2.733, 4.583, 0.969], [8.219, 1.914, 4.503], [3.558, 1.825, 10.41], [7.165, 0.737, 10.415], [9.98, 5.929, 9.776], [7.163, 2.551, 6.788], [3.953, 8.729, 3.183], [2.836, 3.715, 8.655], [10.071, 8.756, 6.317], [6.282, 5.383, 5.361], [11.178, 3.643, 10.114], [7.823, 2.792, 0.606], [9.373, 6.428, 5.305], [5.346, 7.519, 9.995], [11.238, 10.945, 7.078], [10.785, 10.554, 4.507], [2.961, 8.198, 10.77], [1.644, 5.059, 5.485], [4.08, 11.097, 3.087], [8.663, 7.123, 7.775], [2.734, 9.841, 1.576], [6.443, 7.592, 1.143], [6.631, 0.612, 2.872], [3.376, 5.879, 9.464], [7.579, 8.285, 5.636], [9.864, 10.051, 0.16], [5.132, 7.05, 4.201], [1.35, 9.043, 5.813], [9.624, 1.807, 10.109], [0.46, 5.652, 0.527], [3.716, 2.063, 5.488], [1.632, 5.588, 7.892], [6.079, 4.807, 7.852], [11.007, 9.9, 2.274], [0.643, 8.902, 0.363], [10.146, 8.552, 9.522], [6.01, 9.295, 4.176], [7.925, 7.474, 10.264], [4.743, 3.462, 0.452], [7.22, 5.077, 0.692], [7.768, 10.581, 4.984], [3.03, 1.206, 7.906], [3.835, 5.192, 6.429], [2.794, 10.913, 5.816], [4.819, 1.178, 1.016], [3.463, 8.259, 8.27], [4.716, 2.389, 3.338], [10.737, 4.745, 4.393], [3.701, 8.745, 6.002], [9.732, 1.815, 6.625], [6.844, 5.833, 3.119], [5.209, 7.222, 7.06], [10.844, 5.203, 6.753], [0.198, 1.873, 8.614], [2.133, 7.183, 1.755], [1.404, 5.124, 3.078], [7.563, 3.161, 9.309], [4.768, 5.631, 1.422], [8.903, 4.174, 5.794], [8.49, 10.232, 9.535], [6.568, 9.734, 10.837]], "Si": [[11.158, 9.832, 5.905], [11.163, 1.315, 7.124], [3.641, 2.334, 8.885], [2.129, 8.52, 0.85], [8.937, 7.618, 6.254], [5.403, 5.669, 6.683], [6.519, 3.255, 8.084], [6.576, 8.105, 10.851], [10.573, 4.932, 10.894], [5.101, 0.993, 2.59], [2.665, 1.178, 6.337], [8.535, 2.648, 5.911], [6.325, 6.036, 1.599], [9.193, 7.246, 9.288], [3.783, 7.448, 9.64], [8.061, 2.082, 10.418], [7.923, 0.487, 3.831], [1.677, 5.651, 1.576]]}}, "structure_relaxed_by_dft": {"cubic_cell_side_angstrom": 11.286, "positions_angstrom": {"B": [[0.903, 5.294, 6.827], [4.005, 2.823, 4.412], [10.339, 10.614, 3.244], [7.444, 10.698, 10.304], [6.129, 6.143, 4.248], [4.112, 4.582, 0.935], [4.394, 2.179, 0.213], [3.621, 9.943, 2.633], [5.032, 8.403, 3.957], [8.187, 4.13, 0.704], [9.959, 5.149, 5.569], [10.748, 2.468, 9.639], [7.148, 9.39, 4.979], [9.596, 9.654, 10.17], [2.651, 5.058, 8.69], [4.141, 8.094, 7.134], [2.605, 9.612, 5.934], [0.774, 4.988, 4.236], [3.088, 4.814, 5.434], [10.951, 9.669, 0.945]], "O": [[3.551, 4.128, 4.369], [5.202, 2.486, 8.47], [9.204, 0.013, 2.923], [1.166, 1.799, 6.205], [9.5, 4.471, 0.682], [2.752, 4.622, 0.969], [8.229, 1.906, 4.538], [3.619, 1.826, 10.432], [7.194, 0.741, 10.448], [10.024, 5.965, 9.813], [7.215, 2.58, 6.834], [3.924, 8.774, 3.262], [2.848, 3.716, 8.691], [10.112, 8.773, 6.325], [6.297, 5.41, 5.383], [11.206, 3.666, 10.114], [7.835, 2.804, 0.616], [9.395, 6.447, 5.325], [5.365, 7.539, 10.032], [11.264, 10.975, 7.1], [10.82, 10.584, 4.527], [2.964, 8.175, 10.817], [1.662, 5.089, 5.498], [4.097, 11.138, 3.079], [8.706, 7.147, 7.8], [2.78, 9.848, 1.565], [6.483, 7.62, 1.128], [6.652, 0.608, 2.894], [3.401, 5.888, 9.48], [7.607, 8.311, 5.667], [9.903, 10.078, 0.162], [5.128, 7.073, 4.234], [1.355, 9.087, 5.838], [9.637, 1.84, 10.143], [0.46, 5.644, 0.535], [3.698, 2.078, 5.511], [1.65, 5.586, 7.907], [6.111, 4.836, 7.881], [11.048, 9.947, 2.283], [0.657, 8.949, 0.37], [10.18, 8.584, 9.551], [6.006, 9.316, 4.229], [7.953, 7.506, 10.28], [4.754, 3.487, 0.452], [7.252, 5.104, 0.706], [7.791, 10.602, 4.988], [3.043, 1.209, 7.935], [3.858, 5.21, 6.455], [2.809, 10.952, 5.848], [4.86, 1.204, 1.029], [3.485, 8.28, 8.31], [4.731, 2.379, 3.372], [10.79, 4.783, 4.404], [3.71, 8.779, 6.042], [9.774, 1.822, 6.635], [6.839, 5.869, 3.127], [5.228, 7.248, 7.086], [10.891, 5.229, 6.764], [0.172, 1.86, 8.643], [2.108, 7.208, 1.768], [1.424, 5.133, 3.087], [7.559, 3.183, 9.367], [4.793, 5.667, 1.405], [8.955, 4.18, 5.796], [8.535, 10.28, 9.573], [6.6, 9.762, 10.848]], "Si": [[11.193, 9.86, 5.925], [11.194, 1.308, 7.149], [3.665, 2.34, 8.906], [2.138, 8.539, 0.849], [8.969, 7.642, 6.276], [5.426, 5.696, 6.713], [6.544, 3.282, 8.117], [6.603, 8.132, 10.873], [10.615, 4.949, 10.916], [5.124, 0.997, 2.602], [2.67, 1.177, 6.367], [8.572, 2.66, 5.932], [6.349, 6.069, 1.596], [9.23, 7.276, 9.316], [3.8, 7.457, 9.676], [8.073, 2.097, 10.464], [7.947, 0.483, 3.85], [1.679, 5.667, 1.583]]}}, "run_times": ["melt and quench on the learned potential PET-MAD-S 1.6 (with VASP's single points, to correct its pressure), 4 runs (101 to 104 atoms): 3,390 to 3,725 s each on 4 vCPUs (Intel Xeon).", "r²SCAN+rVV10 relaxation in VASP, 6 runs (96 to 104 atoms): 247 to 1,153 s each on 16 vCPUs (AMD EPYC, Intel Xeon).", "r²SCAN response to a field in VASP, 4 runs (101 to 104 atoms): 919 to 1,781 s each on 16 vCPUs (AMD EPYC).", "r²SCAN response to a field in VASP (again, by damped steps, as the Born charges had missed their sum rule), 3 runs (101 to 104 atoms): 1,245 to 2,632 s each on 16 vCPUs (AMD EPYC, Intel Xeon).", "r²SCAN+rVV10 force constants in VASP, 4 runs (101 to 104 atoms): 441 to 637 s each on 16 vCPUs (AMD EPYC, Intel Xeon).", "r²SCAN+rVV10 elastic constants in VASP, 6 runs (96 to 104 atoms): 636 to 1,100 s each on 16 vCPUs (AMD EPYC, Intel Xeon).", "HSE06 levels in VASP, 4 runs (101 to 104 atoms): 143 to 245 s each on 16 vCPUs (AMD EPYC).", "r²SCAN optical spectrum in VASP, 4 runs (101 to 104 atoms): 465 to 765 s each on 16 vCPUs (AMD EPYC, Intel Xeon).", "melt and quench on the learned potential PET-MAD-S 1.6, 2 runs (96 to 104 atoms): 4,275 to 4,568 s each on 4 vCPUs (AMD EPYC)."]}